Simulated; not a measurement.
{"formula": "SrBe6ON4", "space_group": "C2/c", "property": "Bader charges", "method": {"name": "r²SCAN, with Bader's analysis of the density", "program": "our DFT code", "known_error": "In our tests on over 100 crystals, our DFT code's and VASP's mean charges of an element differed by 0.01 e in the median, and by about 0.3 e at most, in perchlorates, where our DFT code's match a calculation with all the electrons."}, "notes": ["A Bader charge is not an oxidation state: in a salt it's usually smaller, and in an alloy it also counts how the atoms share the space.", "Our own script averages the atoms' charges, and gives any maximum of the density on a bond between two like atoms of a non-metal or metalloid to those atoms.", "The remaining notes are on the crystal's structure and ground state.", "The gap in r²SCAN is typically 20 to 30% too narrow, by our tests."], "values": {"mean_charges_e": {"Sr": 1.57, "Be": 1.72, "O": -1.69, "N": -2.55}, "mean_basin_volumes_Å3": {"Sr": 16.3, "Be": 1.4, "O": 14.1, "N": 15.2}}, "structure": {"cell": {"a": 13.894, "b": 5.752, "c": 4.979, "beta": 90.21}, "sites": [["Sr", "4e", 0, 0.2046, 0.25], ["Be", "8f", 0.1123, 0.3607, 0.7461], ["Be", "8f", 0.1963, 0.1092, 0.9369], ["Be", "8f", 0.2036, 0.3611, 0.3952], ["O", "4e", 0, 0.6586, 0.25], ["N", "8f", 0.1674, 0.3877, 0.0666], ["N", "8f", 0.1694, 0.1346, 0.5981]], "relaxed_in": "r²SCAN", "starting_structure": "a calculated one from the Open Quantum Materials Database"}, "ground_state": {"method": "r²SCAN", "program": "our DFT code", "energy_above_hull_meV_per_atom": 0, "magnetic_order": "none"}, "run_times": {"this_property": ["Our DFT code, r²SCAN single point with Bader charges (24 atoms, 192 k-points): 16 s on 16 vCPUs (Intel Xeon)."]}}